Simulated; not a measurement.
{"formula": "Sr4Rh3O10", "space_group": "I4/mmm", "property": "magnetic ground state among collinear orders", "method": {"name": "r²SCAN", "program": "dft", "known_error": "On oxides and halides that come out as metals without a U in our tests, it told rightly whether a magnet has a net moment or is an antiferromagnet in 25 of 44, and gave moments to 32 of 38 that have no magnetic order. Its competing phases and elements may have used any of our builds. Put on one zero, their energies agreed within 0.13 meV per atom in nine of ten, but about one magnetic run in fifty ended in another state."}, "notes": ["The moments are spins alone, and a site's is that within a sphere whose radius is about 0.4 of its atom's shortest bond. That holds only a third to three quarters of a 4d or 5d ion's spin.", "A label such as Rh1 counts that element's sites, in the structure's order.", "Without a U, r²SCAN can turn an insulating oxide or halide with moments into a metal.", "r²SCAN can give a metal moments that are too large, or that the real one lacks, and can choose the wrong order."], "caution": "Some of these results are doubtful; see the notes after them.", "structure": {"cell": {"a": 3.908, "c": 28.491}, "sites": [["Sr", "4e", 0, 0, 0.2976], ["Sr", "4e", 0, 0, 0.4306], ["Rh", "2a", 0, 0, 0], ["Rh", "4e", 0, 0, 0.1421], ["O", "4c", 0, 0.5, 0], ["O", "4e", 0, 0, 0.0697], ["O", "4e", 0, 0, 0.212], ["O", "8g", 0, 0.5, 0.1393]], "relaxed_in": "r²SCAN", "starting_structure": "a calculated one from the Alexandria database"}, "values": {"magnetic_order": "ferromagnetic", "kind_of_order_is_decided_in_this_method": false, "net_moment_μB_per_formula_unit": 3.33, "magnetisation_T": 0.18, "site_moments_μB": {"Rh1": 0.69, "Rh2": 0.54, "O1": 0.17, "O2": 0.06, "O4": 0.15}, "spin_polarisation_at_fermi_level_percent": -86, "list_of_orders": [{"order": "spins opposed in none of the Rh1–Rh1 pairs at 3.91 Å, none of the Rh2–Rh2 pairs at 3.91 Å, all of the Rh1–Rh2 pairs at 4.06 Å and all of the Rh2–Rh2 pairs at 6.75 Å", "energy_meV_per_magnetic_atom": -1.1}, {"order": "spins opposed in none of the Rh1–Rh1 pairs at 3.91 Å, none of the Rh2–Rh2 pairs at 3.91 Å, none of the Rh1–Rh2 pairs at 4.06 Å and all of the Rh2–Rh2 pairs at 6.75 Å", "energy_meV_per_magnetic_atom": -0.1}, {"order": "parallel spins", "energy_meV_per_magnetic_atom": 0}]}, "ground_state": {"method": "r²SCAN", "program": "dft", "energy_above_hull_meV_per_atom": 51}, "notes_on_the_results": {"notes": ["By their coarse meshes of k-points, the list's energies can be several meV off.", "The polarisation is averaged over about 0.1 eV, and is negative since it favours the minority spin.", "The magnetic order is undecided, since the lowest states are too close to rank with confidence. One of them has a net moment of 1.4 μB per formula unit, and the values are for another. The pairs that O bridges at over 140° are Rh–O–Rh at 3.91 Å (175 to 180°) and 4.05 Å (180°).", "This is the lowest state found from 15 collinear starts. The list's distances and energies, per Rh, are from rougher runs with fewer k-points, on the structure relaxed from parallel spins. With the two compared states relaxed and with the full k-points, the best other state (spins opposed in none of the Rh1–Rh1 pairs at 3.91 Å, none of Rh2–Rh2 at 3.91 Å, half of Rh1–Rh2 at 4.06 Å and all of Rh2–Rh2 at 6.75 Å) lies 1.9 meV per Rh higher. The list leaves out further states, from +2.7 up.", "The ground state leaves out spin–orbit coupling, which is strong on Rh, and can change or remove the moments, and with them the order and any gap."]}}